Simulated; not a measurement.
{"formula": "Y2MnIr4P3", "space_group": "P-4m2", "property": "magnetocrystalline anisotropy and orbital moments", "method": {"name": "r²SCAN with spin–orbit coupling, in the projected form, by second variation, summed by tetrahedra", "program": "dft", "known_error": "On 20 ferromagnetic metals in our tests, given their measured structures and orders, it had the measured easy direction for 16 and the anisotropy constant within a factor of two for 10, but another order can reverse its sign. r²SCAN has no unique form for spins that can tilt. On 60 random magnets with small cells, in the DFT code but with smearing, older PAW data and coarser k-meshes, the spin–orbit part in its multicollinear form, which we trust less, differed from the projected form's by a median of 21%, and had the other sign for 6. In the projected form, second variation came within 10% of self-consistent runs for 56 of the 58 of those that had both."}, "notes": ["In the calculated order, spins are opposed in all of the Mn–Mn pairs at 4.04 Å and in none at 5.71 Å. The real crystal's pattern can be another.", "With so heavy an element, second variation can be a third off a self-consistent result.", "The anisotropy is for 0 K, and includes the dipolar energy. We haven't tested the orbital moments against measurements.", "The remaining notes are on the crystal's structure and ground state.", "r²SCAN can give a metal moments that are too large, or that the real one lacks, and can choose the wrong order."], "values": {"anisotropy_constant_MJ_per_m3": 4.64, "anisotropy_energy_meV_per_magnetic_atom": 4.7, "easy_axis": "c", "direction_is_clear_of_the_k_point_error": true, "orbital_moments_μB": {"spins along c": {"Mn": 0.041}, "spins along a": {"Mn": 0.05}}}, "structure": {"cell": {"a": 4.037, "c": 9.913}, "sites": [["Y", "2g", 0, 0.5, 0.2515], ["Mn", "1a", 0, 0, 0], ["Ir", "1c", 0.5, 0.5, 0.5], ["Ir", "1d", 0, 0, 0.5], ["Ir", "2g", 0, 0.5, 0.8668], ["P", "1b", 0.5, 0.5, 0], ["P", "2g", 0, 0.5, 0.6379]], "relaxed_in": "r²SCAN", "starting_structure": "a calculated one from the Alexandria database"}, "ground_state": {"method": "r²SCAN", "program": "dft", "energy_above_hull_meV_per_atom": 46, "magnetic_order": "antiferromagnetic"}, "notes_on_the_results": {"notes": ["Spin–orbit coupling is added to the collinear state by second variation. In r²SCAN the spin moments within atomic spheres are Mn ±3.10 μB.", "The easy axis is c. Spins at right angles to it, along a, cost 4.68 meV per magnetic atom more, so K = 4.64 MJ/m³, to within about 0.14 from the k-points and how they are summed.", "In meV per magnetic atom, the energy along a less that along c is made of +4.58 from spin–orbit coupling in second variation with smearing, +0.09 from removing the smearing and +0.01 from the dipolar fields between the atoms (without a sample's shape). Half the change in each element's spin–orbit energy is Y −0.15, Mn +0.40, Ir +3.26, P −0.07. That splits what two elements cause together equally between them, and would add up to the first part if second order were exact.", "Orbital moments are means over a site's atoms, projected on orthogonalised (Löwdin) atomic orbitals, in second variation, and positive where parallel to the atom's spin.", "The dipolar part is summed over the spin density of the run without spin–orbit coupling. It leaves out each atom's field on itself, taking an atom to be all the points that lie nearest to it.", "In its projected form, r²SCAN sees the spin density only along the direction that is being tested, so a tilt of the spins away from that direction has no exchange field.", "The finest k-mesh has 1,024 points. The directions' energies are summed on it by tetrahedra, which have no smearing but converge more slowly with the k-mesh. The density, the spin and orbital moments and the elements' shares have a Gaussian smearing of 0.1 eV. The PAW data and the cutoff, of 627 eV, are the defaults of the DFT code."]}, "run_times": {"this_property": ["r²SCAN single point (20 atoms, 128 k-points, spin-polarised): 59 s on 8 vCPUs (Intel Xeon).", "NumPy and SciPy, dipolar sum over the spin density: 18 s on 8 vCPUs (Intel Xeon).", "r²SCAN single point with force-theorem magnetic anisotropy, continued from the converged state, 2 runs (20 atoms, 128 k-points, spin-polarised): 2.4 min and 7.8 min (1,024-point k-mesh for the non-self-consistent bands) on 8 vCPUs (Intel Xeon).", "Together these used 92 vCPU-minutes."]}}